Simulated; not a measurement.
{"formula": "HgAs2O6", "space_group": "P-31m", "property": "large polarons", "method": {"name": "r²SCAN, by Fröhlich's model and Feynman's solution of it, from the band masses, the Born charges and the vibrations at Γ", "program": "dft", "known_error": "In our tests on six simple semiconductors and halides, the electrons' coupling lay within 20% of the value that follows from measurements in five (listed by Devreese, arXiv:cond-mat/0004497) and was half of it in CuCl (whose measured phonon we took from memory), and holes, edges of d or f bands and compounds of Pb, Bi or Po weren't tested."}, "notes": ["Spin–orbit coupling is left out. Where an edge is made of the levels of Hg or As, other than s levels, it can change that carrier's mass severalfold, and the other values change with the mass.", "Masses are in electron masses, at the polar phonons' energy from each band edge, and α is the Fröhlich coupling. The model leaves out short-range forces, which can trap a carrier whatever its α.", "Here k is in the reciprocal vectors of the cell that is given.", "The remaining notes are on the crystal's structure and ground state.", "The gap in r²SCAN is typically 20 to 30% too narrow, by our tests."], "values": {"electron_frohlich_coupling": 1.2, "electron_polaron_binding_meV": 67, "electron_polaron_mass_m_e": 0.28, "hole_frohlich_coupling": null, "hole_polaron_binding_meV": null, "hole_polaron_mass_m_e": null, "mean_longitudinal_polar_phonon_meV": 55}, "structure": {"cell": {"a": 4.87, "c": 5.039}, "sites": [["Hg", "1a", 0, 0, 0], ["As", "2d", "1/3", "2/3", 0.5], ["O", "6k", 0.379, 0, 0.2968]], "relaxed_in": "r²SCAN", "starting_structure": "a measured one from the Crystallography Open Database"}, "ground_state": {"method": "r²SCAN", "program": "dft", "energy_above_hull_meV_per_atom": 0, "magnetic_order": "none"}, "notes_on_the_results": {"notes": ["ε∞ is 4.35 and ε₀ is 12.7, and 1/ε∞ − 1/ε₀, as a mean over directions, is 0.151. The longitudinal polar modes that screen most lie between 16 and 92 meV. One mean stands for them only roughly.", "Electrons, at Γ: the conductivity mass is 0.23, and α uses ⟨√m⟩² = 0.23. Summed over the polar modes, α is 1.20, and with a mean phonon of 55 meV the length √(ħ/2mω) is 17.5 Å. The polaron is bound by 67.2 meV, and its mass is 0.28.", "Holes, at a point near k = (0.33, 0.33, 0.14): the conductivity mass is 1.3, and α uses ⟨√m⟩² = 1.3, over 2 bands. Summed over the polar modes, α is 2.83, and with a mean phonon of 56 meV the length √(ħ/2mω) is 7.3 Å. The polaron is bound by 164 meV, and its mass is 2.4. The bands' mixing, which is left out, would make the polaron heavier. By direction and band, the masses run from about 0.46 to 4.7 or more, so one mass stands for them only roughly. None of these numbers for the holes counts as a value, since in r²SCAN another valley at A, or a flat stretch of the band, lies within 0.05 eV of their edge, and the model leaves that out."]}, "run_times": {"this_property": ["r²SCAN DFPT Γ-point phonons, permittivity and Born charges with their ground state (9 atoms, 150 k-points, further k-points of its own for the field's response): 18 s on 16 vCPUs (AMD EPYC).", "r²SCAN single point with band energies, 6 runs (9 atoms, 5×5×5 k-mesh): from 6 s (bands at 1 k-point) to 10 s (bands at 71 k-points) on 4 vCPUs (AMD EPYC), summing to 44 s.", "Together these used 7.7 vCPU-minutes."]}}